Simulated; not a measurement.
{"formula": "C15H10CsNO5", "space_group": "P2_1", "property": "electric field gradients and quadrupole couplings", "method": {"name": "r²SCAN+rVV10", "program": "dft", "known_error": "In our tests on 74 crystals, 83 quadrupole couplings of various elements lay typically 10% from the measured ones, and within 25% four times in five, though small ones can be far off."}, "notes": ["The gradients are for atoms at rest. Vzz is the tensor's principal value of largest size. A coupling is the size of eQVzz/h, for the isotope's tabulated quadrupole moment Q (Stone, IAEA, INDC(NDS)-0833, 2021). A site's number counts its element's sites in the structure's order.", "Our tests had no ²H, and no ¹⁴N in a molecule. Where water or a CH₃, NH₃ or NH₄ group turns, a measured coupling is an average, and can be far smaller.", "The remaining notes are on the crystal's structure and ground state.", "The gap in r²SCAN+rVV10 is typically 20 to 30% too narrow, by our tests."], "caution": "Some of these results are doubtful; see the notes after them.", "values": {"sites": {"Cs": {"Vzz_1e21_V_per_m2": -15.2, "asymmetry": 0.31, "isotope": "133Cs", "quadrupole_coupling_size_MHz": 1.26, "highest_NQR_line_MHz": 0.267}, "C1": {"Vzz_1e21_V_per_m2": 3.2, "asymmetry": 0.16}, "C2": {"Vzz_1e21_V_per_m2": 3.7, "asymmetry": 0.02}, "C3": {"Vzz_1e21_V_per_m2": 3.47, "asymmetry": 0.18}, "C4": {"Vzz_1e21_V_per_m2": 3.23, "asymmetry": 0.78}, "C5": {"Vzz_1e21_V_per_m2": 1.98, "asymmetry": 0.66}, "C6": {"Vzz_1e21_V_per_m2": 3.69, "asymmetry": 0.12}, "C7": {"Vzz_1e21_V_per_m2": 3.08, "asymmetry": 0.36}, "C8": {"Vzz_1e21_V_per_m2": 2.81, "asymmetry": 0.13}, "C9": {"Vzz_1e21_V_per_m2": 2.94, "asymmetry": 0.01}, "C10": {"Vzz_1e21_V_per_m2": 3.67, "asymmetry": 0.34}, "C11": {"Vzz_1e21_V_per_m2": 3.6, "asymmetry": 0.05}, "C12": {"Vzz_1e21_V_per_m2": 3.08, "asymmetry": 0.13}, "C13": {"Vzz_1e21_V_per_m2": 1.85, "asymmetry": 0.71}, "C14": {"Vzz_1e21_V_per_m2": 3.37, "asymmetry": 0.73}, "C15": {"Vzz_1e21_V_per_m2": 3.55, "asymmetry": 0.19}, "O1": {"Vzz_1e21_V_per_m2": -15.2, "asymmetry": 0.11, "isotope": "17O", "quadrupole_coupling_size_MHz": 9.44, "highest_NQR_line_MHz": 2.82}, "O2": {"Vzz_1e21_V_per_m2": -13.4, "asymmetry": 0.43, "isotope": "17O", "quadrupole_coupling_size_MHz": 8.29, "highest_NQR_line_MHz": 2.41}, "O3": {"Vzz_1e21_V_per_m2": 16.0, "asymmetry": 0.9, "isotope": "17O", "quadrupole_coupling_size_MHz": 9.89, "highest_NQR_line_MHz": 2.66}, "O4": {"Vzz_1e21_V_per_m2": -11.9, "asymmetry": 0.7, "isotope": "17O", "quadrupole_coupling_size_MHz": 7.4, "highest_NQR_line_MHz": 2.06}, "O5": {"Vzz_1e21_V_per_m2": -15.0, "asymmetry": 0.15, "isotope": "17O", "quadrupole_coupling_size_MHz": 9.31, "highest_NQR_line_MHz": 2.78}, "N": {"Vzz_1e21_V_per_m2": -6.68, "asymmetry": 0.04, "Vzz_axis": "along b", "isotope": "14N", "quadrupole_coupling_size_MHz": 3.3, "highest_NQR_line_MHz": 2.5}, "H1": {"Vzz_1e21_V_per_m2": 2.87, "asymmetry": 0.04, "isotope": "2H", "quadrupole_coupling_size_MHz": 0.199, "highest_NQR_line_MHz": 0.151}, "H2": {"Vzz_1e21_V_per_m2": 2.79, "asymmetry": 0.08, "isotope": "2H", "quadrupole_coupling_size_MHz": 0.193, "highest_NQR_line_MHz": 0.148}, "H3": {"Vzz_1e21_V_per_m2": 2.67, "asymmetry": 0.06, "isotope": "2H", "quadrupole_coupling_size_MHz": 0.185, "highest_NQR_line_MHz": 0.141}, "H4": {"Vzz_1e21_V_per_m2": 2.6, "asymmetry": 0.21, "isotope": "2H", "quadrupole_coupling_size_MHz": 0.18, "highest_NQR_line_MHz": 0.144}, "H5": {"Vzz_1e21_V_per_m2": 2.85, "asymmetry": 0.05, "isotope": "2H", "quadrupole_coupling_size_MHz": 0.197, "highest_NQR_line_MHz": 0.15}, "H6": {"Vzz_1e21_V_per_m2": 2.87, "asymmetry": 0.04, "isotope": "2H", "quadrupole_coupling_size_MHz": 0.198, "highest_NQR_line_MHz": 0.15}, "H7": {"Vzz_1e21_V_per_m2": 2.65, "asymmetry": 0.08, "isotope": "2H", "quadrupole_coupling_size_MHz": 0.183, "highest_NQR_line_MHz": 0.141}, "H8": {"Vzz_1e21_V_per_m2": 2.65, "asymmetry": 0.06, "isotope": "2H", "quadrupole_coupling_size_MHz": 0.183, "highest_NQR_line_MHz": 0.14}, "H9": {"Vzz_1e21_V_per_m2": 2.59, "asymmetry": 0.06, "isotope": "2H", "quadrupole_coupling_size_MHz": 0.179, "highest_NQR_line_MHz": 0.137}, "H10": {"Vzz_1e21_V_per_m2": 2.86, "asymmetry": 0.04, "isotope": "2H", "quadrupole_coupling_size_MHz": 0.198, "highest_NQR_line_MHz": 0.15}}}, "structure": {"cell": {"a": 9.258, "b": 6.525, "c": 11.191, "beta": 100.78}, "sites": [["Cs", "2a", 0.0858, -0.0013, 0.1208], ["C", "2a", 0.0773, 0.5075, 0.3169], ["C", "2a", 0.0812, 0.5043, 0.4429], ["C", "2a", 0.2063, 0.5053, 0.2721], ["C", "2a", 0.2156, 0.4917, 0.6554], ["C", "2a", 0.214, 0.5004, 0.5237], ["C", "2a", 0.2684, 0.3025, 0.8998], ["C", "2a", 0.3431, 0.6845, 0.928], ["C", "2a", 0.3439, 0.5039, 0.3521], ["C", "2a", 0.3469, 0.5023, 0.4795], ["C", "2a", 0.3604, 0.4815, 0.8651], ["C", "2a", 0.3873, 0.0023, 0.4829], ["C", "2a", 0.3895, 0.0048, 0.6086], ["C", "2a", 0.4828, 0.5018, 0.561], ["C", "2a", 0.4866, 0.5002, 0.6925], ["C", "2a", 0.4788, 0.506, 0.3105], ["O", "2a", 0.1027, 0.4786, 0.6965], ["O", "2a", 0.2085, 0.3273, 0.99], ["O", "2a", 0.2022, 0.7744, 0.8986], ["O", "2a", 0.2696, 0.141, 0.8382], ["O", "2a", 0.3974, 0, 0.2338], ["N", "2a", 0.3526, 0.4972, 0.7328], ["H", "2a", 0.0197, 0.0043, 0.5211], ["H", "2a", 0.0283, 0.0125, 0.7441], ["H", "2a", 0.2053, 0.5018, 0.1746], ["H", "2a", 0.2193, 0.9201, 0.8776], ["H", "2a", 0.2881, 0.0099, 0.6437], ["H", "2a", 0.2838, 0.0019, 0.4188], ["H", "2a", 0.3713, 0.6527, 0.026], ["H", "2a", 0.4261, 0.7908, 0.9058], ["H", "2a", 0.4743, 0.4364, 0.8997], ["H", "2a", 0.4782, 0.5114, 0.2136]], "relaxed_in": "r²SCAN+rVV10", "starting_structure": "a measured one from the Crystallography Open Database"}, "ground_state": {"method": "r²SCAN+rVV10", "program": "dft", "energy_above_hull_meV_per_atom": 180, "magnetic_order": "none"}, "notes_on_the_results": {"notes": ["Among the atoms of N, Vzz lies along 2 different directions.", "By Löwdin's projections, N's p orbital along the axis of Vzz holds 1.52 electrons, and the two across it 1.19 each on average. These counts move charge from anions to cations, so they compare only between sites with like neighbours, and to about 0.03 electron. In our tests such counts followed large changes of a gradient, but not always those of about 10%.", "Where the asymmetry is near 1, Vzz's sign and axis say little."]}, "run_times": {"this_property": ["r²SCAN+rVV10 single point with electric field gradients (64 atoms, 60 k-points): 39 s on 16 vCPUs (AMD EPYC).", "r²SCAN+rVV10 single point (64 atoms, 60 k-points): 57 s on 16 vCPUs (AMD EPYC).", "Together these used 26 vCPU-minutes."]}}